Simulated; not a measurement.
{"formula": "CoB", "space_group": "Pnma", "property": "relaxed structure and ground state", "method": {"name": "r²SCAN+D3", "program": "dft", "in_general": "The crystal is relaxed with density functional theory in a plane-wave PAW code, using r²SCAN+D3, with spin. That is r²SCAN, a meta-GGA functional, with the D3(BJ) correction for dispersion forces. DFT starts from a learned potential's guess (PET-MAD or PET-OMat) where that lies near the starting structure, and from the starting structure too where the guess goes far. A few collinear magnetic orders are tried wherever a moment survives, and the relaxation keeps the starting symmetry unless such an order lowers it. All this is at 0 K, for perfectly ordered crystals, without zero-point energy, spin–orbit coupling or a Hubbard U. D3 adds an attraction between pairs of atoms, whose strength goes by their elements and their numbers of neighbours. It is used with Becke–Johnson damping and without its three-body term. D4 has one, but its pair terms differ too, since they depend on charges and have other fitted numbers. In the binding between layers, chains or molecules, that difference outweighed the triples in about half of 38 crystals that we compared. For some elements the pairs' strength can change abruptly with the number of neighbours, which put steps of up to 75 meV per atom in the energies of their measured crystals as we scaled the cells. Such steps turned up with Cr, Mn, Fe, Co, Ni, Ge, Mo, Tc, Ru, Pd, In, Sn, W, Re, Tl and Pb, though seldom with some of them.", "caveats": ["r²SCAN puts the magnetic metals Cr, Fe and Co too low in energy beside many of their compounds, so one that has been made can seem unstable, most of all where that element is among its competing phases. In our tests, the formation energies of CoSb, Co₂P, Zr₂Co, HfCo₂, FeGe, FeSi and Cr₃Si lay about 0.1 to 0.2 eV per atom above measured ones, but those of Pt's alloys with Cr or Fe (CrPt₃, FePt, FePt₃ and Fe₃Pt) lay about as far below."]}, "notes": ["r²SCAN puts the magnetic metals Cr, Fe and Co too low in energy beside many of their compounds, so one that has been made can seem unstable, most of all where that element is among its competing phases. In our tests, the formation energies of CoSb, Co₂P, Zr₂Co, HfCo₂, FeGe, FeSi and Cr₃Si lay about 0.1 to 0.2 eV per atom above measured ones, but those of Pt's alloys with Cr or Fe (CrPt₃, FePt, FePt₃ and Fe₃Pt) lay about as far below.", "The dispersion term of r²SCAN+D3 can change abruptly with an atom's number of neighbours. As we scaled measured crystals' cells, this put steps of up to 15 meV per atom in the energies of some with Co. We didn't check this crystal or its elements' references for such a step. One could make its cell and energy wrong."], "structure": {"cell": {"a": 5.089, "b": 3.034, "c": 3.869}, "sites": [["Co", "4c", 0.177, 0.25, 0.1275], ["B", "4c", 0.0324, 0.25, 0.6254]], "relaxed_in": "r²SCAN+D3", "starting_structure": "a measured one from the Crystallography Open Database", "before_relaxation": {"space_group": "Pnma", "cell": {"a": 5.243, "b": 3.037, "c": 3.948}, "sites": [["Co", "4c", 0.18, 0.25, 0.125], ["B", "4c", 0.037, 0.25, 0.64]]}}, "values": {"volume_Å3_per_atom": 7.47, "density_g_per_cm3": 7.75, "formation_energy_eV_per_atom": -0.316, "band_gap_eV": 0.0, "magnetic_order": "none"}, "measured": ["Measured at an unlisted temperature: a = 5.243 Å, b = 3.037 Å and c = 3.948 Å (Wyckoff, Crystal Structures, volume 1, 1963; COD 9008945). The relaxed volume is 5.0% smaller. In the measured cell, the relaxed fractional coordinates put every atom within 0.07 Å of its measured place."], "notes_on_the_results": {"notes": ["Relaxed CoB: space group Pnma, 8 atoms in the primitive cell, 7.47 Å³ per atom, 7.75 g/cm³", "Neighbours: Co has 7 B at 2.06 to 2.12 Å and 8 Co (2 at 2.55, 4 at 2.57 and 2 at 2.72 Å). B has 2 B at 1.83 Å (112° apart) and 7 Co at 2.06 to 2.12 Å.", "Formation energy: −0.316 eV per atom, from ferromagnetic fcc Co (space group Fm-3m; r²SCAN+D3 puts this form 24 meV per atom lower than hcp Co) and α-rhombohedral B (space group R-3m).", "Magnetism: no moments. No lower state came from starting with parallel or opposed spins.", "Band gap (r²SCAN+D3): none, as the valence and conduction bands overlap, by at least 0.12 eV. The density of states at the Fermi level, averaged over about 0.1 eV, is 0.11 per eV per atom."]}, "run_times": {"this_calculation": ["r²SCAN+D3 single point, 9 runs (8 atoms): from 6 s (576 k-points, light settings) to 15 s (540 k-points, spin-polarised, light settings) on 4 vCPUs (AMD EPYC), summing to 92 s.", "r²SCAN+D3 single point, 2 runs (16 atoms, 288 k-points, spin-polarised, light settings): 11 s each on 16 vCPUs (AMD EPYC).", "r²SCAN+D3 relaxation (8 atoms, 600 k-points, 9 steps): 11 s on 16 vCPUs (AMD EPYC).", "r²SCAN+D3 single point with band energies, 3 runs (8 atoms, 756 k-points): from 6 s (bands at 952 k-points) to 8 s (bands at 550 k-points) on 16 vCPUs (AMD EPYC), summing to 20 s.", "r²SCAN+D3 single point with band energies, 2 runs (8 atoms, 756 k-points): 6 s (bands at 19 k-points) and 7 s (bands at 15 k-points) on 4 vCPUs (AMD EPYC).", "s-dftd3, D3 dispersion energies at several volumes (8 atoms): 1 s on 4 vCPUs (Intel Xeon).", "Together these used 21 vCPU-minutes."]}}